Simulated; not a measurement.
{"formula": "K7Fe5S10", "space_group": "C2/c", "property": "magnetic ordering temperature, exchange couplings and magnons", "method": {"name": "r²SCAN linear response, with a classical Monte Carlo", "program": "The DFT code and UppASD 6.0.2", "known_error": "On insulators it came within a fifth of the measured ordering temperature for 10 of 16 in our first test, but within a quarter for only 3 of 11 in a second, where it gave 0.5 to 5 times the measured one."}, "notes": ["The spins are turned slightly, with all the electrons free to relax, and the energy is mapped on E = −Σ J e·e over pairs of unit vectors, so a positive J favours parallel spins.", "The response is on a k-mesh of 30 points, with 452 empty bands and a smearing of 0.05 eV.", "The model leaves out anisotropy, which can hold a collinear order against a small gain.", "The Curie–Weiss temperature is much rougher than an ordering temperature, and can have the wrong sign where couplings compete.", "A coupling's neighbours are the number of such pairs that an atom of its first site has, on average.", "With the same couplings, quantum spins S would have mean-field and Curie–Weiss temperatures (S + 1)/S times as large as these classical ones.", "For Cr, Mn, Fe and Ni, r²SCAN's couplings are about 1.1 to 1.7 times too strong (judging by Alaei et al., arXiv:2504.15764). Classical spins order too low, which partly hides that in the temperature.", "An element's sites are numbered as they come in the structure.", "The remaining notes are on the crystal's structure and ground state.", "r²SCAN's large moments can open a gap in a chalcogenide or pnictide of Fe, Co or Ni that is really a metal, as FeSe is, though a real gap may also be over twice as wide.", "r²SCAN+rVV10 can choose the wrong magnetic order, or give one to a crystal that really has none."], "caution": "Some of these results are doubtful; see the notes after them.", "values": {"neel_temperature_K": null, "mean_field_temperature_K": null, "curie_weiss_temperature_K": -645, "model_keeps_the_order": false, "magnon_bandwidth_meV": null, "mean_spins_with_what_they_induce_μB": {"Fe1": 4.17, "Fe2": 4.25, "Fe3": 4.17}, "chief_couplings": [{"pair": "Fe2–Fe3", "distance_Å": 2.76, "neighbours": 1, "spins": "opposed", "J_meV": -196.1}, {"pair": "Fe2–Fe3", "distance_Å": 5.45, "neighbours": 0.5, "spins": "opposed", "J_meV": 13.9}, {"pair": "Fe2–Fe3", "distance_Å": 5.45, "neighbours": 0.5, "spins": "opposed", "J_meV": 8.2}, {"pair": "Fe2–Fe3", "distance_Å": 7.72, "neighbours": 2, "spins": "half opposed", "J_meV": {"from": -0.6, "to": -0.3}}, {"pair": "Fe3–Fe3", "distance_Å": 2.78, "neighbours": 1, "spins": "parallel", "J_meV": 80.8}, {"pair": "Fe1–Fe2", "distance_Å": 2.81, "neighbours": 1, "spins": "opposed", "J_meV": -201.1}, {"pair": "Fe1–Fe2", "distance_Å": 2.81, "neighbours": 1, "spins": "parallel", "J_meV": 71.5}, {"pair": "Fe1–Fe3", "distance_Å": 5.5, "neighbours": 1, "spins": "opposed", "J_meV": 8.9}, {"pair": "Fe1–Fe3", "distance_Å": 5.5, "neighbours": 1, "spins": "parallel", "J_meV": -3.0}, {"pair": "Fe2–Fe2", "distance_Å": 5.56, "neighbours": 1, "spins": "opposed", "J_meV": 9.0}]}, "structure": {"cell": {"a": 27.562, "b": 11.42, "c": 7.148, "beta": 102.36}, "sites": [["K", "4e", 0, 0.1076, 0.25], ["K", "8f", 0.0765, 0.3969, 0.4346], ["K", "8f", 0.1462, 0.0241, 0.5045], ["K", "8f", 0.2204, 0.3884, 0.543], ["Fe", "4e", 0, 0.7622, 0.25], ["Fe", "8f", 0.0994, 0.2722, 0.9388], ["Fe", "8f", 0.2019, 0.2795, 0.0134], ["S", "8f", 0.031, 0.3483, 0.0116], ["S", "8f", 0.0671, 0.131, 0.7111], ["S", "8f", 0.1482, 0.4044, 0.8296], ["S", "8f", 0.1534, 0.2139, 0.2122], ["S", "8f", 0.227, 0.1346, 0.8257]], "relaxed_in": "r²SCAN+rVV10", "starting_structure": "a calculated one from the Materials Project"}, "ground_state": {"method": "r²SCAN+rVV10", "program": "dft", "energy_above_hull_meV_per_atom": 4, "magnetic_order": "antiferromagnetic"}, "notes_on_the_results": {"notes": ["These values belong to the calculated collinear order, which may well not be the real one, and another order would have others. With no atom moved, an order that alternates from cell to cell lies 2.3 meV per Fe lower than the order that the search found.", "In this calculation it is an insulator. The moments on S1 (0.20 μB), S2 (0.17 μB) and S5 (0.18 μB) count as induced, and not as spins.", "All of one atom's couplings add up to: Fe1 +262, Fe2 +311, Fe3 +260 meV. In such a sum each counts as positive where it favours this order. The model fades them out between 7 and 14 Å, and each sum is of the faded ones, though the chief couplings are given whole. Pairs that the crystal's symmetry relates have different couplings in this order, which no Heisenberg model on a rigid lattice would give. One cause may be that the order strains the cell, so that the pairs' lengths differ from those listed by up to 0.02 Å. The couplings are therefore averaged, and then add up to: Fe1 −0.71, Fe2 +175, Fe3 +265 meV. In the model, parallel spins lie 171 meV per spin above this order, with the structure held.", "Cooled in UppASD, the model ends in another collinear order, 32 meV per spin below this order. That gain is 26.5% of the cooled state's energy. In that state the Fe1–Fe2 pairs at 2.81 Å that are parallel in this order have a mean cosine of −1.00, and the Fe2–Fe2 pairs at 5.56 Å that are opposed in this order have a mean cosine of +1.00. That is for the averaged couplings. With those that were calculated, a small turn lowers this order's energy.", "In a classical Monte Carlo (UppASD) the cooled state orders at 64 K, against 968 K in mean field. Since that state isn't the collinear order that was calculated, neither of its temperatures is given as a value. Couplings from small turns may not hold so far from the calculated order, so they suggest only that turning some spins would lower it. In one direction its order has next to no stiffness, since its layers or chains are hardly coupled or since couplings cancel, and a lone layer or chain of such spins never quite orders. So the Monte Carlo's figure is only an estimate: the temperature at which the order spreads across the finite sample that was simulated, or across one of its layers. Whether and where the real crystal orders would depend on its anisotropy and on quantum fluctuations, which are left out.", "The remaining notes are on the crystal's structure and ground state.", "In its magnetic order, a distortion shifts atoms by up to 0.08 Å, which is averaged out in the structure that is given."]}, "run_times": {"this_property": ["r²SCAN single point (44 atoms, 15 k-points, spin-polarised, light settings): 32 s on 16 vCPUs (AMD EPYC).", "r²SCAN single point with exchange couplings (44 atoms, 30 k-points, spin-polarised): 24 min on 32 vCPUs (AMD EPYC).", "UppASD, classical Heisenberg Monte Carlo temperature scan with the model's ground state (10 spins and 556 couplings per cell, supercells of some thousands of spins): 27 s on 16 vCPUs (Intel Xeon).", "Together these used 13 vCPU-hours."]}}